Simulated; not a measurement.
{"formula": "C7H8ClCuN3O2", "space_group": "P-1", "property": "magnetic ground state among collinear orders", "method": {"name": "r²SCAN+rVV10", "program": "dft", "known_error": "On insulators without a U in our tests, it told rightly whether a magnet has a net moment or is an antiferromagnet in 124 of 135, missed measured ordered moments by 0.4 μB on average, and gave an order to 9 of 22 that really have none. Its competing phases and elements may have used any of our builds. Put on one zero, their energies agreed within 0.13 meV per atom in nine of ten, but about one magnetic run in fifty ended in another state."}, "notes": ["The moments are spins alone, and a site's is that within a sphere whose radius is about 0.4 of its atom's shortest bond.", "A label such as O1 counts that element's sites, in the structure's order.", "r²SCAN binds monovalent Cu in oxides too weakly against divalent Cu and the metal, by about 0.1 eV for each Cu atom in our test against measurement. So it makes Cu₂O unstable against CuO and Cu, though the real one is stable. r²SCAN binds monovalent Cu in halides too weakly against divalent Cu and the metal, by 0.3 to 0.5 eV for each Cu atom in our tests against measurement. So it makes the real CuCl, CuBr and CuI unstable, and halides with less Cu too stable.", "Without a U, the gap in r²SCAN+rVV10 of a compound with moments on an open d shell can be several times too narrow."], "caution": "Some of these results are doubtful; see the notes after them.", "structure": {"cell": {"a": 6.737, "b": 8.184, "c": 8.834, "alpha": 68.25, "beta": 73.52, "gamma": 71.2}, "sites": [["Cu", "2i", 0.2231, 0.4542, 0.0801], ["C", "2i", 0.1375, 0.224, 0.4584], ["C", "2i", 0.2259, 0.1103, 0.3417], ["C", "2i", 0.2422, 0.846, 0.8387], ["C", "2i", 0.2561, 0.9962, 0.8675], ["C", "2i", 0.2811, 0.7663, 0.0937], ["C", "2i", 0.2829, 0.3435, 0.437], ["C", "2i", 0.2958, 0.6426, 0.2573], ["O", "2i", 0.2487, 0.1954, 0.1834], ["O", "2i", 0.2738, 0.9432, 0.3958], ["N", "2i", 0.2582, 0.7046, 0.9805], ["N", "2i", 0.2798, 0.9436, 0.0279], ["N", "2i", 0.2759, 0.4844, 0.2787], ["H", "2i", -0.0186, 0.3098, 0.432], ["H", "2i", 0.1147, 0.1338, 0.5848], ["H", "2i", 0.223, 0.8323, 0.7271], ["H", "2i", 0.2536, 0.1335, 0.7896], ["H", "2i", 0.2334, 0.4037, 0.538], ["H", "2i", 0.2833, 0.0294, 0.0888], ["H", "2i", 0.3186, 0.6849, 0.353], ["H", "2i", 0.4476, 0.2624, 0.441], ["Cl", "2i", 0.2001, 0.4407, 0.8319]], "relaxed_in": "r²SCAN+rVV10", "starting_structure": "a measured one from the Crystallography Open Database"}, "values": {"magnetic_order": "antiferromagnetic", "kind_of_order_is_decided_in_this_method": true, "net_moment_μB_per_formula_unit": 0.0, "site_moments_μB": {"Cu": [0.63, -0.63], "O1": [0.06, -0.06], "N1": [0.05, -0.05], "N3": [0.06, -0.06], "Cl": [0.07, -0.07]}, "list_of_orders": [{"order": "spins opposed in all of the Cu–Cu pairs at 3.43 Å, none at 3.81 Å and none at 7.62 Å", "energy_meV_per_magnetic_atom": -1.5}, {"order": "the ground state's order (spins opposed in all of the Cu–Cu pairs at 3.43 Å, all at 3.81 Å and all at 7.62 Å)", "energy_meV_per_magnetic_atom": -1.5}, {"order": "spins opposed in all of the Cu–Cu pairs at 3.43 Å, all at 3.81 Å and none at 7.62 Å", "energy_meV_per_magnetic_atom": -1.5}, {"order": "spins opposed in all of the Cu–Cu pairs at 3.43 Å, none at 3.81 Å and all at 7.62 Å", "energy_meV_per_magnetic_atom": -1.5}, {"order": "parallel spins", "energy_meV_per_magnetic_atom": 0}]}, "ground_state": {"method": "r²SCAN+rVV10", "program": "dft", "energy_above_hull_meV_per_atom": 210}, "notes_on_the_results": {"notes": ["By their coarse meshes of k-points, the list's energies can be several meV off.", "Some of its opposed spins lie within one molecule or ion, so they may only be paired there, with no long-range order.", "Spins are opposed in all of the Cu–Cu pairs at 3.43 Å and in all at 3.81 Å. The spins form (001) layers 1.3 to 6.8 Å apart, two up and two down.", "This is the lowest state found from 17 collinear starts. The list's distances and energies, per Cu, are from rougher runs with fewer k-points, on the structure relaxed from parallel spins. With the full k-points, and relaxed only where that promised a gain, this state lies 1.6 meV per Cu below parallel spins. Relaxing this order promised next to no gain, so its structure is the one to which the parallel start relaxed. The list leaves out further states, from −1.4 up."]}}